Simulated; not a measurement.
{"material": "amorphous Sn₇₂Mg₁₅W₁₃ oxide", "family": "amorphous oxide semiconductors", "design": {"base": "Sn", "second": "W", "second_percent": 13, "third": "Mg", "third_percent": 15, "fourth": null, "fourth_percent": 0}, "nominal_atomic_percent": {"Mg": 5.03, "O": 66.44, "Sn": 24.16, "W": 4.36}, "method": "One cell of this glass, which learned potentials quenched from the melt and DFT then relaxed. One cell's values scatter about the glass's. Springs kept the hot anions from pairing. So fast a quench leaves more disorder than a real glass has, and the composition may really crystallise or unmix. VASP then calculated the cells in r²SCAN+rVV10 at one k-point, without spin. A cell counts as relaxed if no force is over 0.15 eV/Å. A learned potential proposes how the ions follow a strain or a field, and directions in which it slides are pinned. That can leave one cell's modulus a fifth too high. The moduli are Voigt's averages, an upper bound. Neighbours are counted within 1.32 times the cation's usual distance to its three nearest anions, and their means are over the cations. The mean bond length averages each kind of bond's median. The formation energy is from the elements' crystals and molecules, whose runs had their own cutoff and k-meshes, with no correction. The electrons' responses are plain r²SCAN's. The spectrum is of independent electrons on a finer mesh, with the empty bands raised by HSE06's shift. Tauc's line is fitted where α is 30,000 to 200,000 per cm, and no gap is given where it ends well below the cells' lowest transitions. The index is at 633 nm, from ε∞ in a finite field, with that spectrum's dispersion.", "check_against_measurements": {"summary": "Against measurements on dense films and bulk glasses of oxides and oxynitrides, this method's mean error, and its root-mean-square error in a change, were: density 1% low and 5% (45 cases); Young's modulus 18% low and 21% (29 cases); index 1% high and 3% (34 cases); dielectric constant κ 3% low and 37% (76 cases); Tauc gap 13% low and 23% (31 cases, and 1 with no value). Over amorphous materials of all sorts, they were 1% high and 2% for 50 bond lengths, and 1% high and 13% for 53 coordination numbers. No formation energy or thermal conductivity was compared.", "properties": {"density": {"bar": "met", "least_change_taken_as_resolved": "12%"}, "Young's modulus": {"bar": "missed, with an error in a change of 21% (23% among films), against a bar of 11% and 64% for predicting no change", "least_change_taken_as_resolved": "26%"}, "refractive index": {"bar": "missed, with an error in a change of 4.1% among films, against a bar of 3.5% and 19% for predicting no change", "least_change_taken_as_resolved": "7%"}, "dielectric constant κ": {"bar": "missed, with an error in a change of 37% (45% among films), against a bar of 15% and 90% for predicting no change", "least_change_taken_as_resolved": "57%"}, "mean bond length": {"bar": "missed, with an error in a change of 2.7% among films, against a bar of 2% and 22% for predicting no change", "least_change_taken_as_resolved": "4%"}, "mean coordination number": {"bar": "missed, with an error in a change of 13% (15% among films), against a bar of 10% and 69% for predicting no change", "least_change_taken_as_resolved": "17%"}}}, "atoms_in_the_cell": {"Mg": 5, "O": 65, "Sn": 24, "W": 4}, "density_g_per_cm3": 6.418, "youngs_modulus_gpa": 110.353, "mean_coordination": 5.697, "mean_bond_length_angstrom": 2.039, "formation_energy_ev_per_atom": -1.952, "bulk_modulus_gpa": 95.656, "shear_modulus_gpa": 42.193, "failures": [], "structure_from_the_learned_potential": {"cubic_cell_side_angstrom": 10.723, "positions_angstrom": {"Mg": [[2.381, 3.102, 0.963], [1.882, 7.659, 8.452], [8.06, 6.067, 1.783], [5.791, 9.595, 8.591], [5.68, 1.747, 9.32]], "O": [[8.875, 4.244, 1.765], [6.524, 0.281, 4.022], [3.152, 0.02, 4.377], [9.214, 7.073, 0.607], [3.906, 8.807, 6.127], [4.373, 5.003, 2.974], [1.162, 1.155, 2.75], [0.428, 2.713, 0.468], [9.171, 2.192, 9.4], [7.44, 9.99, 1.844], [1.968, 9.513, 7.79], [7.219, 3.181, 5.266], [3.622, 6.805, 4.589], [0.978, 7.264, 10.162], [8.318, 1.073, 5.868], [7.1, 5.286, 0.114], [4.387, 3.193, 9.931], [3.445, 3.866, 7.45], [0.88, 9.422, 5.292], [9.13, 0.355, 0.387], [5.733, 4.985, 8.366], [6.37, 2.356, 7.501], [8.24, 5.475, 6.588], [2.99, 8.915, 10.406], [7.406, 0.181, 8.98], [8.202, 6.845, 8.706], [5.981, 8.341, 10.501], [3.742, 2.344, 2.339], [7.222, 5.472, 3.463], [5.201, 4.984, 5.558], [6.838, 2.097, 0.235], [2.74, 3.538, 5.001], [1.813, 1.946, 8.636], [4.503, 0.208, 9.187], [4.914, 10.62, 1.585], [10.231, 0.763, 7.726], [9.594, 7.213, 5.451], [8.965, 9.426, 7.182], [3.17, 6.28, 7.939], [9.382, 2.052, 3.219], [6.156, 7.826, 7.822], [6.037, 10.492, 6.743], [2.054, 4.439, 9.973], [2.432, 0.951, 0.529], [9.2, 9.838, 4.28], [2.856, 9.211, 2.281], [9.969, 4.269, 4.576], [5.726, 7.964, 2.716], [4.944, 1.911, 5.218], [9.237, 9.026, 9.675], [0.529, 10.606, 9.88], [0.83, 7.14, 2.806], [0.669, 1.607, 5.423], [9.715, 4.637, 9.704], [3.163, 0.8, 6.814], [6.769, 7.83, 5.139], [0.516, 3.821, 7.267], [1.545, 4.142, 2.575], [1.421, 5.836, 5.246], [8.632, 7.904, 2.797], [6.403, 2.813, 2.847], [0.096, 9.443, 1.735], [3.107, 6.842, 1.535], [0.184, 6.616, 7.778], [4.423, 6.019, 10.198]], "Sn": [[7.245, 9.152, 3.701], [3.216, 5.48, 6.138], [5.572, 6.414, 4.037], [6.326, 6.595, 9.483], [7.968, 7.663, 6.835], [2.541, 0.045, 9.359], [9.944, 6.628, 9.544], [3.116, 0.459, 2.427], [10.362, 5.442, 6.206], [0.316, 0.782, 0.951], [0.45, 2.812, 3.723], [10.377, 8.239, 3.95], [8.19, 3.65, 3.585], [8.237, 3.572, 0.02], [6.511, 1.051, 1.936], [6.675, 4.261, 6.814], [2.076, 2.491, 6.679], [0.294, 3.16, 9.226], [2.404, 5.856, 3.192], [4.587, 3.259, 3.869], [1.594, 8.145, 1.075], [4.518, 8.552, 1.136], [10.007, 0.021, 5.89], [8.947, 9.016, 0.967]], "W": [[9.182, 0.071, 9.075], [3.702, 4.683, 9.239], [6.529, 1.208, 5.906], [2.681, 9.974, 5.956]]}}, "structure_relaxed_by_dft": {"cubic_cell_side_angstrom": 10.708, "positions_angstrom": {"Mg": [[2.411, 3.075, 0.899], [1.904, 7.776, 8.629], [8.084, 6.041, 1.782], [5.743, 9.53, 8.572], [5.671, 1.687, 9.246]], "O": [[8.865, 4.2, 1.737], [6.401, 0.296, 4.041], [3.254, 10.545, 4.388], [9.183, 7.074, 0.604], [3.671, 8.564, 6.308], [4.409, 4.953, 3.046], [1.223, 1.109, 2.795], [0.454, 2.719, 0.453], [9.124, 2.193, 9.422], [7.396, 10.017, 1.848], [1.816, 9.583, 7.805], [7.18, 3.219, 5.217], [3.712, 6.962, 4.408], [0.94, 7.18, 10.22], [8.278, 1.102, 5.815], [7.111, 5.292, 0.108], [4.305, 3.086, 9.769], [3.346, 4.118, 7.28], [0.872, 9.408, 5.271], [9.075, 0.375, 0.436], [5.743, 4.928, 8.368], [6.392, 2.37, 7.482], [8.289, 5.476, 6.589], [2.898, 8.865, 10.362], [7.35, 0.168, 8.998], [8.177, 6.88, 8.699], [5.913, 8.312, 10.427], [3.873, 2.225, 2.228], [7.308, 5.439, 3.472], [5.253, 5.285, 5.681], [6.748, 2.119, 0.19], [2.544, 3.144, 4.75], [1.836, 1.979, 8.598], [4.458, 0.165, 9.161], [4.872, 10.508, 1.554], [10.15, 0.802, 7.746], [9.658, 7.212, 5.432], [8.932, 9.421, 7.161], [3.275, 6.481, 8.132], [9.542, 2.057, 3.206], [6.117, 7.764, 7.754], [5.991, 10.487, 6.747], [2.031, 4.437, 9.881], [2.408, 0.923, 0.552], [9.152, 9.849, 4.289], [2.822, 9.135, 2.275], [10.069, 4.286, 4.564], [5.784, 7.906, 2.623], [4.89, 2.026, 5.315], [9.237, 9.028, 9.676], [0.464, 10.698, 9.907], [0.827, 7.081, 2.849], [0.641, 1.52, 5.492], [9.674, 4.62, 9.667], [3.138, 0.772, 6.776], [6.774, 7.851, 5.108], [0.46, 3.785, 7.235], [1.634, 4.14, 2.498], [1.64, 5.773, 5.299], [8.598, 7.909, 2.795], [6.447, 2.767, 2.851], [0.058, 9.407, 1.789], [3.111, 6.787, 1.52], [0.244, 6.627, 7.788], [4.456, 5.855, 10.26]], "Sn": [[7.208, 9.186, 3.685], [3.418, 6.108, 6.242], [5.66, 6.395, 3.981], [6.296, 6.562, 9.452], [7.972, 7.64, 6.803], [2.489, 0.088, 9.359], [9.913, 6.599, 9.525], [3.104, 0.378, 2.432], [10.448, 5.458, 6.199], [0.264, 0.825, 1.032], [0.636, 2.808, 3.803], [10.343, 8.271, 3.898], [8.282, 3.601, 3.583], [8.185, 3.565, 0.004], [6.387, 1.058, 1.86], [6.692, 4.292, 6.782], [2.103, 2.542, 6.648], [0.274, 3.146, 9.193], [2.44, 5.826, 3.217], [4.549, 3.168, 3.804], [1.549, 8.076, 1.121], [4.47, 8.458, 1.105], [9.968, 0.042, 5.905], [8.899, 9.012, 0.968]], "W": [[9.142, 0.093, 9.101], [3.688, 4.648, 9.159], [6.49, 1.209, 5.889], [2.616, 9.92, 5.981]]}}, "run_times": ["melt and quench on the learned potential PET-MAD-S 1.6 (with VASP's single points, to correct its pressure), 6 runs (98 to 102 atoms): 4,003 to 5,930 s each on 16 vCPUs (AMD EPYC).", "r²SCAN+rVV10 relaxation in VASP, 6 runs (98 to 102 atoms): 397 to 4,184 s each on 16 vCPUs (AMD EPYC, Intel Xeon).", "r²SCAN response to a field in VASP, 4 runs (98 to 102 atoms): 1,650 to 4,162 s each on 16 vCPUs (AMD EPYC, Intel Xeon).", "r²SCAN+rVV10 force constants in VASP, 4 runs (98 to 102 atoms): 632 to 1,109 s each on 16 vCPUs (AMD EPYC, Intel Xeon).", "r²SCAN+rVV10 elastic constants in VASP, 6 runs (98 to 102 atoms): 984 to 2,860 s each on 16 vCPUs (AMD EPYC, Intel Xeon).", "HSE06 levels in VASP, 4 runs (98 to 102 atoms): 195 to 292 s each on 16 vCPUs (AMD EPYC, Intel Xeon).", "r²SCAN optical spectrum in VASP, 4 runs (98 to 102 atoms): 1,999 to 2,956 s each on 16 vCPUs (AMD EPYC)."]}